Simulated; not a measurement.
{"formula": "ScCr2HfS6", "space_group": "R3", "property": "magnetic moments under pressure", "method": {"name": "r²SCAN, from cells of slightly less and more volume with the shape and atoms relaxed, at 0 K", "program": "dft", "known_error": "In our tests of r²SCAN on three strongly magnetic metals, the net moment's fall with pressure was within 12% of the measured one in two of them, but three times too small in YFe₂, and in 29 crystals whose d ln m/d ln V was 1 or more, another meta-GGA found no magnetic order in half, and typically differed by a factor of two in the rest."}, "notes": ["The values leave out spin–orbit coupling.", "The remaining notes are on the crystal's structure and ground state.", "Without a U, r²SCAN can turn an insulating sulfide or selenide with moments into a metal, as r²SCAN did GaV₄S₈ in our tests, though most such metals had no gap in HSE06 either.", "r²SCAN can give a metal moments that are too large, or that the real one lacks, and can choose the wrong order."], "caution": "The crystal's structure or ground state is in some doubt; see the notes after the results.", "structure": {"cell": {"a": 6.257, "c": 17.271}, "sites": [["Sc", "3a", 0, 0, 0], ["Cr", "3a", 0, 0, 0.187], ["Cr", "3a", 0, 0, 0.6882], ["Hf", "3a", 0, 0, 0.5018], ["S", "9b", 0.0246, 0.3475, 0.7636], ["S", "9b", 0.0309, 0.6858, 0.2628]], "relaxed_in": "r²SCAN", "starting_structure": "a calculated one from the Alexandria database"}, "values": {"log_moment_slope_with_log_volume": 0.33, "hydrostatic_bulk_modulus_GPa": 89.7}, "ground_state": {"method": "r²SCAN", "program": "dft", "energy_above_hull_meV_per_atom": 67, "magnetic_order": "ferromagnetic"}, "notes_on_the_results": {"notes": ["With 2% less and more volume (steps of 0.02 in ln V), and the shape and atoms relaxed, in the same magnetic order, the pressure changes by +1.87 and −1.72 GPa, which is a bulk modulus of 89.7 GPa. Each 1% of volume changes a by 0.35% and c by 0.31%.", "The integral of the spin density's size, which is 0.78 μB per atom, changes by −0.65% when squeezed and by +0.67% when stretched, so d ln m/d ln V is 0.33. The net moment doesn't change.", "The remaining notes are on the crystal's structure and ground state.", "The Cr ions lie on a symmetry axis and, by a rough count from the net moment, may have their d level partly filled, and no run started from a Jahn–Teller distortion that alternates from ion to ion. So r²SCAN could have missed a gap that needs such a distortion, or an order of the orbitals or charges."]}, "run_times": {"this_property": ["r²SCAN relaxation in a fixed cell, 5 runs (10 atoms, 448 k-points, spin-polarised): from 27 s (1 step) to 46 s (5 steps) on 16 vCPUs (AMD EPYC), summing to 3.2 min."]}}